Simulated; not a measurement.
{"formula": "LaNi12B6", "space_group": "Cmc2_1", "property": "relaxed structure and ground state", "method": {"name": "vdW-DF2", "program": "VASP 6.6.1", "in_general": "The crystal is relaxed with density functional theory in VASP, a plane-wave PAW code, using vdW-DF2, a nonlocal van der Waals functional, with spin. DFT starts from a learned potential's guess (PET-MAD or PET-OMat) where that lies near the starting structure, and from the starting structure too where the guess goes far. A few collinear magnetic orders are tried wherever a moment survives, and the relaxation keeps the starting symmetry unless such an order lowers it. All this is at 0 K, for perfectly ordered crystals, without zero-point energy, spin–orbit coupling or a Hubbard U. VASP gives the energies, forces and stresses, and our own optimiser moves the atoms and the cell, with the stress corrected for the finite cutoff."}, "structure": {"cell": {"a": 9.823, "b": 7.593, "c": 11.37}, "sites": [["La", "4a", 0, 0.167, -0.0014], ["Ni", "4a", 0, 0.2274, 0.3976], ["Ni", "4a", 0, 0.4264, 0.5859], ["Ni", "8b", 0.1337, 0.0172, 0.238], ["Ni", "8b", 0.1336, 0.3264, 0.7652], ["Ni", "8b", 0.1326, 0.3447, 0.225], ["Ni", "8b", 0.1812, 0.1887, 0.5609], ["Ni", "8b", 0.1892, 0.4673, 0.4327], ["B", "4a", 0, 0.1626, 0.673], ["B", "4a", 0, 0.4873, 0.3338], ["B", "8b", 0.2034, 0.1877, 0.3773], ["B", "8b", 0.2101, 0.4685, 0.6114]], "relaxed_in": "vdW-DF2", "starting_structure": "a measured one from the Crystallography Open Database", "before_relaxation": {"space_group": "Cmc2_1", "cell": {"a": 9.598, "b": 7.414, "c": 11.075}, "sites": [["La", "4a", 0, 0.1672, 0], ["Ni", "4a", 0, 0.2219, 0.3993], ["Ni", "4a", 0, 0.4324, 0.5837], ["Ni", "8b", 0.1322, 0.0126, 0.2455], ["Ni", "8b", 0.1316, 0.3267, 0.7647], ["Ni", "8b", 0.133, 0.3425, 0.225], ["Ni", "8b", 0.182, 0.1872, 0.5621], ["Ni", "8b", 0.1919, 0.4661, 0.4317], ["B", "4a", 0, 0.167, 0.667], ["B", "4a", 0, 0.486, 0.34], ["B", "8b", 0.205, 0.197, 0.376], ["B", "8b", 0.216, 0.457, 0.614]]}}, "values": {"volume_Å3_per_atom": 11.16, "density_g_per_cm3": 7.11, "formation_energy_eV_per_atom": -0.287, "band_gap_eV": 0.0, "magnetic_order": "none"}, "measured": ["Measured at an unlisted temperature: a = 9.598 Å, b = 7.414 Å and c = 11.075 Å (Izvestiya Akademii Nauk SSSR, Neorganicheskie Materialy 26, 2220, 1990; COD 1511616). The relaxed volume is 7.6% larger. In the measured cell, the relaxed fractional coordinates put every atom within 0.11 Å of its measured place."], "notes_on_the_results": {"notes": ["Relaxed LaNi₁₂B₆: space group Cmc2_1, 38 atoms in the primitive cell, 11.16 Å³ per atom, 7.11 g/cm³", "Neighbours: La has 18 Ni at 3.19 to 3.53 Å and 6 B at 3.19 to 3.41 Å [5 more B at 3.63 to 3.70 Å]. Ni1 has 3 B (2 at 2.03 and 1 at 2.10 Å), 9 Ni at 2.52 to 2.75 Å and 1 La at 3.21 Å. Ni2 has 3 B (2 at 2.11 and 1 at 2.23 Å), 9 Ni at 2.54 to 2.69 Å and 1 La at 3.24 Å [2 more B at 2.89 to 2.90 Å]. Ni3 has 3 B (1 at 2.03, 1 at 2.11 and 1 at 2.16 Å), 8 Ni at 2.49 to 2.84 Å and 2 La at 3.23 and 3.53 Å [2 more Ni at 3.51 to 3.61 Å]. Ni4 has 4 B at 2.05 to 2.19 Å, 8 Ni at 2.53 to 2.68 Å and 1 La at 3.20 Å. Ni5 has 3 B (1 at 2.06, 1 at 2.10 and 1 at 2.21 Å), 9 Ni at 2.49 to 2.69 Å and 1 La at 3.19 Å. Ni6 and Ni7 have 4 B at 2.04 to 2.22 Å, 7 Ni at 2.53 to 2.84 Å and 2 La at 3.30 to 3.42 Å [more Ni from 3.41 Å]. B1, B2, B3 and B4 have 7 Ni at 2.03 to 2.23 Å and 1 La at 3.19 to 3.41 Å.", "Formation energy: −0.287 eV per atom, from double hcp La (space group P6_3/mmc), ferromagnetic fcc Ni (space group Fm-3m) and α-rhombohedral B (space group R-3m).", "Magnetism: no moments. No lower state came from starting with parallel spins.", "Band gap (vdW-DF2): none, so it is a metal. The density of states at the Fermi level, averaged over about 0.1 eV, is 0.45 per eV per atom."]}, "run_times": {"this_calculation": ["The learned potential PET-OMat, first guess at the structure, which DFT may not use (38 atoms): 15 s on 4 vCPUs (AMD EPYC).", "VASP, vdW-DF2 single point, 5 runs (38 atoms): from 11 min (75 k-points, light settings) to 28 min (144 k-points) on 32 vCPUs, summing to 1.7 h.", "The learned potential PET-OMat, finite-difference Hessian to precondition DFT's relaxation (38 atoms): 14 s on 4 vCPUs (AMD EPYC).", "VASP, vdW-DF2 relaxation (38 atoms, 48 k-points, 5 steps): 44 min on 32 vCPUs (AMD EPYC).", "VASP, vdW-DF2 single point with band energies (38 atoms, 144 k-points, bands at 70 k-points): 62 min on 32 vCPUs (AMD EPYC).", "Together these used 111 vCPU-hours."]}}